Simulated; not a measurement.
{"formula": "Na2Cr2VTe6", "space_group": "C2/m", "property": "plasma frequency and Fermi velocity", "method": {"name": "r²SCAN+rVV10", "program": "The DFT code and BoltzTraP2 26.3.1", "known_error": "In our tests on 28 metals, its plasma frequencies missed the measured ones by 13% in the median and were mostly too high, most of all in the magnets Fe and FeSn, at 1.7 and 2.6 times the measured."}, "notes": ["BoltzTraP2 interpolated the bands from 546 irreducible k-points. The sums over the Fermi surface are at 300 K, without spin–orbit coupling. The plasma frequency is Drude's, unscreened. All electrons are taken to have one mean free path λ, which isn't calculated. Correlations that make electrons heavier are left out.", "These are the figures of the magnetic order that is given, and can change much with that order.", "The remaining notes are on the crystal's structure and ground state.", "r²SCAN+rVV10 can give a metal moments that are too large, or that the real one lacks, and can choose the wrong order."], "caution": "The crystal's structure or ground state is in some doubt; see the notes after the results.", "structure": {"cell": {"a": 6.836, "b": 11.605, "c": 7.903, "beta": 106.56}, "sites": [["Na", "4g", 0, 0.1649, 0], ["Cr", "4h", 0, 0.3304, 0.5], ["V", "2c", 0, 0, 0.5], ["Te", "4i", 0.2704, 0, 0.295], ["Te", "8j", 0.2403, 0.1655, 0.7076]], "relaxed_in": "r²SCAN+rVV10", "starting_structure": "a calculated one from the Alexandria database"}, "values": {"plasma_frequency_eV": 2.12, "rms_fermi_velocity_1e5_m_per_s": 4.22, "resistivity_times_mean_free_path_1e-16_ohm_m2": 50.9, "lowest_plasma_frequency_eV": 0.44, "highest_plasma_frequency_eV": 2.75, "resistivity_times_mean_free_path_along_best_axis_1e-16_ohm_m2": 31.6, "resistivity_times_mean_free_path_along_worst_axis_1e-16_ohm_m2": 642, "spin_polarisation_of_current_percent": 1}, "ground_state": {"method": "r²SCAN+rVV10", "program": "dft", "energy_above_hull_meV_per_atom": 53, "magnetic_order": "ferromagnetic", "kind_of_order_is_decided_in_this_method": false}, "notes_on_the_results": {"notes": ["The plasma frequency is 2.75 eV along b, 2.39 along a and 0.44 normal to the ab plane, with a root mean square of 2.12.", "The resistivity times λ is 31.6 × 10⁻¹⁶ Ω m² along b, 38.7 along a and 642 normal to the ab plane, with a harmonic mean of 50.9.", "The mean plasma frequency is 1.51 eV for the majority spin and 1.49 eV for the minority spin, which add in squares. In these sums the two spins have 0.21 and 0.06 states per eV and atom, with root-mean-square velocities of 3.37 and 6.46 × 10⁵ m/s. With one relaxation time, the current's spin polarisation is 1%, in favour of the majority spin.", "The remaining notes are on the crystal's structure and ground state.", "The magnetic order is undecided, since the lowest states are too close to rank with confidence."]}, "run_times": {"this_property": ["r²SCAN+rVV10 single point with band energies, 5 runs (11 atoms, 360 k-points, spin-polarised): from 74 s (bands at 77 k-points) to 2.5 min (bands at 320 k-points) on 16 vCPUs (Intel Xeon), summing to 8.2 min.", "BoltzTraP2, band interpolation and Boltzmann transport, 3 runs (11 atoms): from 6 s (7 bands, 77 irreducible k-points) to 9 s (8 bands, 546 irreducible k-points) on 4 vCPUs (AMD EPYC), summing to 21 s.", "Together these used 2.2 vCPU-hours."]}}